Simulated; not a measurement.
{"formula": "C14H16F3NO2", "space_group": "P-1", "property": "electric field gradients and quadrupole couplings", "method": {"name": "r²SCAN+rVV10", "program": "dft", "known_error": "In our tests on 74 crystals, 83 quadrupole couplings of various elements lay typically 10% from the measured ones, and within 25% four times in five, though small ones can be far off."}, "notes": ["The gradients are for atoms at rest. Vzz is the tensor's principal value of largest size. A coupling is the size of eQVzz/h, for the isotope's tabulated quadrupole moment Q (Stone, IAEA, INDC(NDS)-0833, 2021). A site's number counts its element's sites in the structure's order.", "Our tests had no ²H, and no ¹⁴N in a molecule. Where water or a CH₃, NH₃ or NH₄ group turns, a measured coupling is an average, and can be far smaller.", "The remaining notes are on the crystal's structure and ground state.", "In a crystal of molecules, the gap in r²SCAN+rVV10 was typically 35 to 45% narrower than by G₀W₀ in our tests."], "caution": "Some of these results are doubtful; see the notes after them.", "structure": {"cell": {"a": 6.294, "b": 9.209, "c": 12.472, "alpha": 106.35, "beta": 99.97, "gamma": 107.68}, "sites": [["C", "2i", 0.0087, 0.3171, 0.4565], ["C", "2i", 0.1056, 0.6552, 0.9526], ["C", "2i", 0.1298, 0.7416, 0.4616], ["C", "2i", 0.2572, 0.1507, 0.8746], ["C", "2i", 0.2695, 0.1118, 0.7603], ["C", "2i", 0.3023, 0.1786, 0.245], ["C", "2i", 0.3131, 0.7714, 0.1673], ["C", "2i", 0.323, 0.7321, 0.0521], ["C", "2i", 0.3804, 0.135, 0.1359], ["C", "2i", 0.4384, 0.4706, 0.2721], ["C", "2i", 0.4363, 0.2713, 0.089], ["C", "2i", 0.4581, 0.2298, 0.9686], ["C", "2i", 0.4628, 0.4223, 0.1519], ["C", "2i", 0.4862, 0.1517, 0.7396], ["H", "2i", 0.0489, 0.3683, 0.0169], ["H", "2i", 0.0961, 0.5408, 0.8913], ["H", "2i", 0.0998, 0.7344, 0.9018], ["H", "2i", 0.0892, 0.1216, 0.8921], ["H", "2i", 0.1123, 0.0522, 0.6881], ["H", "2i", 0.125, 0.1762, 0.2256], ["H", "2i", 0.1446, 0.7414, 0.1842], ["H", "2i", 0.2432, 0.0262, 0.0691], ["H", "2i", 0.271, 0.4833, 0.273], ["H", "2i", 0.3118, 0.0969, 0.2927], ["H", "2i", 0.3895, 0.3664, 0.3983], ["H", "2i", 0.3767, 0.6458, 0.6502], ["H", "2i", 0.4254, 0.4138, 0.6705], ["H", "2i", 0.5008, 0.5183, 0.1156], ["H", "2i", 0.5019, 0.8767, 0.349], ["H", "2i", 0.5317, 0.1005, 0.1528], ["O", "2i", 0.1017, 0.6658, 0.6289], ["O", "2i", 0.2178, 0.3356, 0.4864], ["N", "2i", 0.4525, 0.3471, 0.3252], ["F", "2i", 0.0143, 0.6603, 0.3482], ["F", "2i", 0.1707, 0.9012, 0.4812], ["F", "2i", 0.3383, 0.7269, 0.4781]], "relaxed_in": "r²SCAN+rVV10", "starting_structure": "a measured one from the Crystallography Open Database"}, "values": {"sites": {"C1": {"Vzz_1e21_V_per_m2": 3.09, "asymmetry": 0.22}, "C2": {"Vzz_1e21_V_per_m2": 0.66, "asymmetry": 0.85}, "C3": {"Vzz_1e21_V_per_m2": -4.63, "asymmetry": 0.02}, "C4": {"Vzz_1e21_V_per_m2": 2.68, "asymmetry": 0.25}, "C5": {"Vzz_1e21_V_per_m2": 2.96, "asymmetry": 0.12}, "C6": {"Vzz_1e21_V_per_m2": 3.3, "asymmetry": 0.22}, "C7": {"Vzz_1e21_V_per_m2": 2.71, "asymmetry": 0.22}, "C8": {"Vzz_1e21_V_per_m2": 2.83, "asymmetry": 0.26}, "C9": {"Vzz_1e21_V_per_m2": 0.62, "asymmetry": 0.88}, "C10": {"Vzz_1e21_V_per_m2": 3.67, "asymmetry": 0.29}, "C11": {"Vzz_1e21_V_per_m2": 2.04, "asymmetry": 0.84}, "C12": {"Vzz_1e21_V_per_m2": 2.43, "asymmetry": 0.36}, "C13": {"Vzz_1e21_V_per_m2": 2.11, "asymmetry": 0.68}, "C14": {"Vzz_1e21_V_per_m2": 3.07, "asymmetry": 0.07}, "H1": {"Vzz_1e21_V_per_m2": 2.83, "asymmetry": 0.03, "isotope": "2H", "quadrupole_coupling_size_MHz": 0.195, "highest_NQR_line_MHz": 0.148}, "H2": {"Vzz_1e21_V_per_m2": 2.82, "asymmetry": 0.03, "isotope": "2H", "quadrupole_coupling_size_MHz": 0.195, "highest_NQR_line_MHz": 0.147}, "H3": {"Vzz_1e21_V_per_m2": 2.77, "asymmetry": 0.04, "isotope": "2H", "quadrupole_coupling_size_MHz": 0.192, "highest_NQR_line_MHz": 0.145}, "H4": {"Vzz_1e21_V_per_m2": 2.89, "asymmetry": 0.06, "isotope": "2H", "quadrupole_coupling_size_MHz": 0.2, "highest_NQR_line_MHz": 0.153}, "H5": {"Vzz_1e21_V_per_m2": 2.87, "asymmetry": 0.06, "isotope": "2H", "quadrupole_coupling_size_MHz": 0.199, "highest_NQR_line_MHz": 0.152}, "H6": {"Vzz_1e21_V_per_m2": 2.66, "asymmetry": 0.06, "isotope": "2H", "quadrupole_coupling_size_MHz": 0.184, "highest_NQR_line_MHz": 0.141}, "H7": {"Vzz_1e21_V_per_m2": 2.85, "asymmetry": 0.06, "isotope": "2H", "quadrupole_coupling_size_MHz": 0.197, "highest_NQR_line_MHz": 0.151}, "H8": {"Vzz_1e21_V_per_m2": 2.74, "asymmetry": 0.04, "isotope": "2H", "quadrupole_coupling_size_MHz": 0.19, "highest_NQR_line_MHz": 0.144}, "H9": {"Vzz_1e21_V_per_m2": 2.62, "asymmetry": 0.07, "isotope": "2H", "quadrupole_coupling_size_MHz": 0.181, "highest_NQR_line_MHz": 0.139}, "H10": {"Vzz_1e21_V_per_m2": 2.71, "asymmetry": 0.06, "isotope": "2H", "quadrupole_coupling_size_MHz": 0.187, "highest_NQR_line_MHz": 0.143}, "H11": {"Vzz_1e21_V_per_m2": 2.18, "asymmetry": 0.04, "isotope": "2H", "quadrupole_coupling_size_MHz": 0.151, "highest_NQR_line_MHz": 0.115}, "H12": {"Vzz_1e21_V_per_m2": 2.35, "asymmetry": 0.04, "isotope": "2H", "quadrupole_coupling_size_MHz": 0.163, "highest_NQR_line_MHz": 0.124}, "H13": {"Vzz_1e21_V_per_m2": 2.63, "asymmetry": 0.06, "isotope": "2H", "quadrupole_coupling_size_MHz": 0.182, "highest_NQR_line_MHz": 0.139}, "H14": {"Vzz_1e21_V_per_m2": 2.83, "asymmetry": 0.07, "isotope": "2H", "quadrupole_coupling_size_MHz": 0.196, "highest_NQR_line_MHz": 0.15}, "H15": {"Vzz_1e21_V_per_m2": 2.88, "asymmetry": 0.06, "isotope": "2H", "quadrupole_coupling_size_MHz": 0.199, "highest_NQR_line_MHz": 0.152}, "H16": {"Vzz_1e21_V_per_m2": 2.65, "asymmetry": 0.04, "isotope": "2H", "quadrupole_coupling_size_MHz": 0.183, "highest_NQR_line_MHz": 0.139}, "O1": {"Vzz_1e21_V_per_m2": -13.1, "asymmetry": 0.4, "isotope": "17O", "quadrupole_coupling_size_MHz": 8.11, "highest_NQR_line_MHz": 2.36}, "O2": {"Vzz_1e21_V_per_m2": -12.4, "asymmetry": 0.52, "isotope": "17O", "quadrupole_coupling_size_MHz": 7.69, "highest_NQR_line_MHz": 2.2}, "N": {"Vzz_1e21_V_per_m2": -2.87, "asymmetry": 0.9, "Vzz_axis": "at 45° to the line to its nearest atom, an H", "isotope": "14N", "quadrupole_coupling_size_MHz": 1.42, "highest_NQR_line_MHz": 1.38}, "F1": {"Vzz_1e21_V_per_m2": 27.3, "asymmetry": 0.03}, "F2": {"Vzz_1e21_V_per_m2": 27.0, "asymmetry": 0.02}, "F3": {"Vzz_1e21_V_per_m2": 26.7, "asymmetry": 0.05}}}, "ground_state": {"method": "r²SCAN+rVV10", "program": "dft", "energy_above_hull_meV_per_atom": 210, "magnetic_order": "none"}, "notes_on_the_results": {"notes": ["By Löwdin's projections, N's p orbital along the axis of Vzz holds 1.43 electrons, and the two across it 1.27 each on average. These counts move charge from anions to cations, so they compare only between sites with like neighbours, and to about 0.03 electron. In our tests an imbalance of under 0.2 electron followed the gradient poorly.", "Where the asymmetry is near 1, Vzz's sign and axis say little.", "The remaining notes are on the crystal's structure and ground state.", "Its volume ends 6% smaller than in the measured structure from which it began. The calculation leaves out thermal and zero-point expansion."]}, "run_times": {"this_property": ["r²SCAN+rVV10 single point with electric field gradients (72 atoms, 72 k-points): 61 s on 16 vCPUs (Intel Xeon).", "r²SCAN+rVV10 single point (72 atoms, 72 k-points): 89 s on 16 vCPUs (Intel Xeon).", "Together these used 40 vCPU-minutes."]}}